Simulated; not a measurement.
{"formula": "Ni3Pt2Ga8", "space_group": "Cmmm", "property": "relaxed structure and formation energy", "method": {"name": "r²SCAN", "program": "dft", "known_error": "On alloys and other crystals with few anions or none in our tests, it missed measured formation enthalpies by 0.05 eV per atom and volumes by 1.5% on average. Its competing phases and elements may have used any of our builds. Put on one zero, their energies agreed within 0.13 meV per atom in nine of ten, but about one magnetic run in fifty ended in another state."}, "notes": ["A learned potential took the relaxation's first steps, and DFT finished it. No distortion of lower symmetry was looked for, except any that an order of spins or orbitals brings, so the crystal may be unstable against one.", "The values with spin–orbit coupling rest on a further run, with no atom moved. All the others leave it out.", "The hull is built from a list of measured and predicted phases of these elements, in the same method. Most of those were relaxed by a learned potential and then loosely by DFT, which in a few left the potential's cell as it was.", "In our tests the cohesive energies of 22 transition metals missed by 0.4 eV per atom on average, and a compound carries its elements' errors in proportion.", "The states at the Fermi level are averaged over about 0.1 eV.", "A label such as Ni1 counts that element's sites, in the structure's order.", "The formation energy is relative to ferromagnetic fcc Ni, fcc Pt and α-Ga.", "Our list of phases has no other structure of this formula, so none was compared."], "structure": {"cell": {"a": 8.036, "b": 12.192, "c": 4.007}, "sites": [["Ni", "2a", 0, 0, 0], ["Ni", "4h", 0.2371, 0, 0.5], ["Pt", "4i", 0, 0.2563, 0], ["Ga", "4j", 0, 0.1273, 0.5], ["Ga", "4j", 0, 0.3904, 0.5], ["Ga", "8p", 0.2475, 0.3813, 0]], "relaxed_in": "r²SCAN", "before_relaxation": {"source": "a calculated one from the Alexandria database", "space_group": "Cmmm", "cell": {"a": 8.045, "b": 12.566, "c": 4.037}, "sites": [["Ni", "2a", 0, 0, 0], ["Ni", "4h", 0.2333, 0, 0.5], ["Pt", "4i", 0, 0.2587, 0], ["Ga", "4j", 0, 0.1302, 0.5], ["Ga", "4j", 0, 0.392, 0.5], ["Ga", "8p", 0.2492, 0.381, 0]]}}, "values": {"formation_energy_eV_per_atom": -0.455, "energy_above_hull_meV_per_atom": 63, "cohesive_energy_eV_per_atom": 4.15, "band_gap_eV": 0.0, "states_at_fermi_level_per_eV_per_atom": 0.37, "unenhanced_sommerfeld_coefficient_mJ_per_K2_per_mol_of_atoms": 0.86, "density_g_per_cm3": 9.51, "volume_Å3_per_atom": 15.1, "magnetic_order": "none", "formation_energy_with_spin_orbit_eV_per_atom": -0.448, "band_gap_with_spin_orbit_eV": 0.0, "states_at_fermi_level_with_spin_orbit_per_eV_per_atom": 0.37, "dimensions_of_bonding": 3, "is_polar": false, "nearest_neighbours_Å": {"Ni–Ga": 2.46, "Pt–Ga": 2.51}, "neighbours": {"Ni1": "8 Ga (4 at 2.49 and 4 at 2.53 Å) and 4 Ni at 2.76 Å", "Ni2": "8 Ga (2 at 2.46, 4 at 2.47 and 2 at 2.50 Å) and 2 Ni at 2.76 Å", "Pt": "8 Ga at 2.51 to 2.63 Å [cube]", "Ga1": "4 Ni (2 at 2.46 and 2 at 2.53 Å), 2 Pt at 2.55 Å and 6 Ga (4 at 2.85, 1 at 3.10 and 1 at 3.21 Å)", "Ga2": "2 Ni at 2.50 Å, 2 Pt at 2.59 Å and 6 Ga (1 at 2.67, 4 at 2.83 and 1 at 3.21 Å)", "Ga3": "3 Ni (2 at 2.47 and 1 at 2.49 Å), 2 Pt at 2.51 and 2.63 Å and 6 Ga at 2.83 to 3.20 Å"}, "shortest_distances_of_other_pairs_Å": {"Ni–Pt": 3.12}, "lowest_mixture_of_other_formulas": [{"formula": "Ni2Ga3", "space_group": "P-3m1", "share_of_atoms": 0.577, "formation_energy_eV_per_atom": -0.426, "structure_is_from": "the Materials Project"}, {"formula": "PtGa2", "space_group": "Fm-3m", "share_of_atoms": 0.346, "formation_energy_eV_per_atom": -0.63, "structure_is_from": "the Materials Project"}, {"formula": "PtGa", "space_group": "P6_3/mmc", "share_of_atoms": 0.077, "formation_energy_eV_per_atom": -0.708, "structure_is_from": "Alexandria"}], "energy_above_that_mixture_meV_per_atom": 63}, "notes_on_the_results": {"notes": ["No lower state came from starting with parallel or opposed spins."]}, "run_times": {"relaxation_and_ground_state": ["The learned potential PET-OMat, first guess at the structure, which DFT may not use (13 atoms): 7 s on 4 vCPUs (AMD EPYC).", "r²SCAN single point, 8 runs (13 atoms): from 10 s (192 k-points, light settings) to 24 s (168 k-points, spin-polarised, light settings) on 4 vCPUs (Intel Xeon), summing to 2.3 min.", "r²SCAN single point, 5 runs: from 7 s (13 atoms, 480 k-points) to 59 s (26 atoms, 160 k-points, spin-polarised, light settings) on 16 vCPUs, summing to 2.5 min.", "r²SCAN relaxation, 2 runs (13 atoms, 6 steps): 16 s (180 k-points) and 31 s (480 k-points) on 16 vCPUs (Intel Xeon).", "r²SCAN single point with band energies (13 atoms, 250 k-points, bands at 185 k-points): 22 s on 16 vCPUs (Intel Xeon).", "r²SCAN single point with density of states (13 atoms, 96 k-points, 768-point k-mesh for the density of states): 12 s on 16 vCPUs (Intel Xeon).", "r²SCAN+SOC single point with density of states (13 atoms, 96 k-points, 768-point k-mesh for the density of states): 46 s on 16 vCPUs (Intel Xeon).", "Together these used 84 vCPU-minutes."]}}